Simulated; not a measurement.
{"formula": "RbKAs2P", "space_group": "Fmmm", "property": "electric field gradients and quadrupole couplings", "method": {"name": "r²SCAN+rVV10", "program": "dft", "known_error": "In our tests on 74 crystals, 83 quadrupole couplings of various elements lay typically 10% from the measured ones, and within 25% four times in five, though small ones can be far off."}, "notes": ["The gradients are for atoms at rest. Vzz is the tensor's principal value of largest size. A coupling is the size of eQVzz/h, for the isotope's tabulated quadrupole moment Q (Stone, IAEA, INDC(NDS)-0833, 2021)."], "caution": "Some of these results are doubtful; see the notes after them.", "values": {"sites": {"Rb": {"Vzz_1e21_V_per_m2": 3.45, "asymmetry": 0.55, "isotope": "87Rb", "quadrupole_coupling_size_MHz": 11.1, "highest_NQR_line_MHz": 5.85}, "K": {"Vzz_1e21_V_per_m2": 1.13, "asymmetry": 0.04, "isotope": "39K", "quadrupole_coupling_size_MHz": 1.65, "highest_NQR_line_MHz": 0.824}, "As": {"Vzz_1e21_V_per_m2": -19.6, "asymmetry": 0.65, "Vzz_axis": "along b", "isotope": "75As", "quadrupole_coupling_size_MHz": 147, "highest_NQR_line_MHz": 78.5}, "P": {"Vzz_1e21_V_per_m2": -7.03, "asymmetry": 0.83}}}, "structure": {"cell": {"a": 8.987, "b": 9.807, "c": 14.336}, "sites": [["Rb", "8h", 0, 0.23, 0], ["K", "8f", 0.25, 0.25, 0.25], ["As", "16n", 0.2193, 0, 0.4164], ["P", "8i", 0, 0, 0.3368]], "relaxed_in": "r²SCAN+rVV10", "starting_structure": "a calculated one from the Open Quantum Materials Database"}, "ground_state": {"method": "r²SCAN+rVV10", "program": "dft", "energy_above_hull_meV_per_atom": 23, "magnetic_order": "none"}, "notes_on_the_results": {"notes": ["By Löwdin's projections, As's p orbital along the axis of Vzz holds 1.56 electrons, and the two across it 1.09 each on average. These counts move charge from anions to cations, so they compare only between sites with like neighbours, and to about 0.03 electron. In our tests such counts followed large changes of a gradient, but not always those of about 10%.", "Where the asymmetry is near 1, Vzz's sign and axis say little.", "The remaining notes are on the crystal's structure and ground state.", "At its size, the gap in r²SCAN+rVV10 is typically 20 to 40% too narrow, by our tests, and can be under half the real one."]}, "run_times": {"this_property": ["r²SCAN+rVV10 single point with electric field gradients (10 atoms, 147 k-points): 31 s on 4 vCPUs (Intel Xeon).", "r²SCAN+rVV10 single point (10 atoms, 147 k-points): 43 s on 4 vCPUs (Intel Xeon).", "Together these used 4.9 vCPU-minutes."]}}